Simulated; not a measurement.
{"formula": "FeAuBr5", "space_group": "C2/c", "property": "Mössbauer parameters", "of": {"nucleus": "197Au"}, "method": {"name": "r²SCAN+rVV10", "program": "dft", "known_error": "Those of linear gold(I) were 11 to 38% too small, and those of square-planar gold(III) up to 1.9 mm/s off, most of all where the measured one is near zero. These runs use the DFT code's usual PAW data, as the ground state did."}, "notes": ["The hyperfine field rests on the calculated magnetic order, leaves out its orbital and dipolar parts, which can be as large, and isn't given as a value. It has hardly been tested at this nucleus, and may be several times off.", "Spin–orbit coupling is left out, which can move the gradients at and beside Au. In our tests it moved some heavy elements' by next to nothing, and Bi's in Bi₂Se₃ by over half.", "The gradients are those of the magnetic state, whose order, uneven filling of the orbitals or slight distortion can give a site a gradient or an asymmetry that the structure's symmetry forbids.", "Where the asymmetry is near 1, the signs and Vzz's axis say little.", "The remaining notes are on the crystal's structure and ground state.", "r²SCAN+U+rVV10 can choose the wrong magnetic order, or give one to a crystal that really has none."], "caution": "The crystal's structure or ground state is in some doubt; see the notes after the results.", "values": {"sites": {"Au": {"isomer_shift_mm_per_s": null, "quadrupole_splitting_mm_per_s": 1.33, "Vzz_1e21_V_per_m2": 10.9, "asymmetry": 0.98, "contact_hyperfine_field_T": null}}}, "structure": {"cell": {"a": 9.431, "b": 10.518, "c": 10.341, "beta": 122.11}, "sites": [["Fe", "4e", 0, 0.4405, 0.25], ["Au", "4a", 0, 0, 0], ["Br", "4e", 0, 0.9565, 0.25], ["Br", "8f", 0.0385, 0.3229, 0.4529], ["Br", "8f", 0.2199, 0.3986, 0.8514]], "relaxed_in": "r²SCAN+U+rVV10 (U = 2.5 eV on Fe)", "starting_structure": "a calculated one from the Alexandria database"}, "ground_state": {"method": "r²SCAN+U+rVV10", "program": "dft", "energy_above_hull_meV_per_atom": 105, "magnetic_order": "antiferromagnetic"}, "notes_on_the_results": {"notes": ["The parameters are for atoms at rest. Velocities are for the γ ray of 77.3 keV. They are calculated without the U, on the structure and in the magnetic order that r²SCAN+U+rVV10 gave. The splitting has the sign of eQVzz, for the ground level's tabulated quadrupole moment Q of +547 mb (Stone, IAEA, INDC(NDS)-0833, 2021).", "At Au the isomer shift comes out as −1.37 mm/s.", "At Au the asymmetry is so near 1 that the quadrupole splitting and Vzz have no sign.", "At Au the calculation gives a contact hyperfine field of size 36.1 T.", "By Löwdin's projections in the DFT code, Au's d orbitals hold 9.54 electrons, and dxy + dx²−y² − (dxz + dyz)/2 − dz² is −0.18, with z along the axis of Vzz. These counts move charge from anions to cations, so they compare only between sites with like neighbours, and to about 0.03 electron. A positive imbalance makes Vzz more positive, but uneven p orbitals, which aren't counted, often outweigh it.", "The isomer shift is against a source in Pt, from the density at the nucleus by a straight line that is fitted to the measured shifts of 12 sites. It misses those by nearly a fifth of their range, so the shift isn't given as a value.", "The remaining notes are on the crystal's structure and ground state.", "The crystal's relaxation moved far from the starting structure.", "The electrons with a U may settle in several states, and this is the lowest that a search found in this cell.", "The crystal comes out as a metal with its U, which suits insulators: a U favours moments, and an order of charges or orbitals that would open a gap can be missed."]}, "run_times": {"this_property": ["r²SCAN+rVV10 single point with electric field gradients (28 atoms, 120 k-points, spin-polarised): 63 s on 16 vCPUs (Intel Xeon).", "r²SCAN+rVV10 single point with electric field gradients on a coarser k-mesh as a check (28 atoms, 60 k-points, spin-polarised): 1.7 min on 16 vCPUs (Intel Xeon).", "r²SCAN+rVV10 single point, 3 runs (28 atoms, spin-polarised): from 79 s (16 k-points) to 2.4 min (48 k-points) on 16 vCPUs (Intel Xeon), summing to 6.0 min.", "Together these used 2.3 vCPU-hours."]}}